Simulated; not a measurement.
{"formula": "AgInO2", "space_group": "R-3m", "property": "relaxed structure and ground state", "method": {"name": "AM05", "program": "VASP 6.6.1", "in_general": "The crystal is relaxed with density functional theory in VASP, a plane-wave PAW code, using AM05, a GGA functional, with spin. DFT starts from a learned potential's guess (PET-MAD or PET-OMat) where that lies near the starting structure, and from the starting structure too where the guess goes far. A few collinear magnetic orders are tried wherever a moment survives, and the relaxation keeps the starting symmetry unless such an order lowers it. All this is at 0 K, for perfectly ordered crystals, without zero-point energy, spin–orbit coupling, a Hubbard U or long-range dispersion forces. VASP gives the energies, forces and stresses, and our own optimiser moves the atoms and the cell, with the stress corrected for the finite cutoff."}, "values": {"volume_Å3_per_atom": 14.7, "density_g_per_cm3": 7.19, "band_gap_eV": 0.32, "least_direct_gap_eV": 1.07, "magnetic_order": "none"}, "structure": {"cell": {"a": 3.29, "c": 18.818}, "sites": [["Ag", "3a", 0, 0, 0], ["In", "3b", 0, 0, 0.5], ["O", "6c", 0, 0, 0.1097]], "relaxed_in": "AM05", "starting_structure": "a measured one from the Crystallography Open Database", "before_relaxation": {"space_group": "R-3m", "cell": {"a": 3.277, "c": 18.878}, "sites": [["Ag", "3a", 0, 0, 0], ["In", "3b", 0, 0, 0.5], ["O", "6c", 0, 0, 0.11]]}}, "measured": ["Measured at an unlisted temperature: a = 3.277 Å and c = 18.878 Å (Köhler and Jansen, Journal of Solid State Chemistry, 1987; COD 1509397). The relaxed volume is 0.5% larger. In the measured cell, the relaxed fractional coordinates put every atom within 0.01 Å of its measured place."], "notes_on_the_results": {"notes": ["Relaxed AgInO₂: space group R-3m, 4 atoms in the primitive cell, 14.70 Å³ per atom, 7.19 g/cm³", "Neighbours: Ag has 2 O at 2.06 Å (180° apart). In has 6 O at 2.18 Å [InO₆ octahedron, angles 82 to 98°]. O has 1 Ag at 2.06 Å and 3 In at 2.18 Å. The shortest Ag–Ag distance is 3.29 Å, In–In 3.29 Å and Ag–In 3.67 Å.", "Elemental O couldn't be calculated in AM05, so there is no formation energy.", "Magnetism: no moments. No lower state came from starting with parallel or opposed spins.", "Band gap (AM05): 0.32 eV, indirect, from a point near k = (0.12, 0.44, 1) to Γ. The least direct gap is 1.07 eV, at Γ. Here k is in the reciprocal axes of the conventional cell."]}, "run_times": {"this_calculation": ["VASP, AM05 single point, 6 runs: from 12 s (4 atoms, 200 k-points, light settings) to 37 s (8 atoms, 100 k-points, spin-polarised, light settings) on 16 vCPUs, summing to 1.9 min.", "The learned potential PET-OMat, finite-difference Hessian to precondition DFT's relaxation (4 atoms): 8 s on 4 vCPUs (AMD EPYC).", "VASP, AM05 relaxation (4 atoms, 196 k-points, 3 steps): 46 s on 16 vCPUs (AMD EPYC).", "VASP, AM05 single point with band energies (4 atoms, 400 k-points, bands at 247 k-points): 47 s on 16 vCPUs (AMD EPYC).", "Together these used 56 vCPU-minutes."]}}